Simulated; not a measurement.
{"formula": "MgTi2Rh3", "space_group": "P4/mmm", "property": "Bader charges", "method": {"name": "r²SCAN, with Bader's analysis of the density", "program": "our DFT code", "known_error": "In our tests on over 100 crystals, our DFT code's and VASP's mean charges of an element differed by 0.01 e in the median, and by about 0.3 e at most, in perchlorates, where our DFT code's match a calculation with all the electrons."}, "notes": ["Sites are numbered by element in the order of the structure's list, and are given only where an element's atoms differ by 0.05 e or more.", "A Bader charge is not an oxidation state: in a salt it's usually smaller, and in an alloy it also counts how the atoms share the space.", "Our own script averages the atoms' charges, and gives any maximum of the density on a bond between two like atoms of a non-metal or metalloid to those atoms.", "Electrons between the atoms, as in an electride, count as an atom's unless the density has a maximum there."], "values": {"mean_charges_e": {"Mg": 1.58, "Ti": 1.5, "Rh": -1.53}, "charges_of_unlike_sites_e": {"Rh1": -1.35, "Rh2": -1.62}, "mean_basin_volumes_Å3": {"Mg": 5.4, "Ti": 9.2, "Rh": 21.7}}, "structure": {"cell": {"a": 3.108, "c": 9.207}, "sites": [["Mg", "1a", 0, 0, 0], ["Ti", "2g", 0, 0, 0.3307], ["Rh", "1d", 0.5, 0.5, 0.5], ["Rh", "2h", 0.5, 0.5, 0.1811]], "relaxed_in": "r²SCAN", "starting_structure": "a calculated one from the Open Quantum Materials Database"}, "ground_state": {"method": "r²SCAN", "program": "our DFT code", "energy_above_hull_meV_per_atom": 6, "magnetic_order": "none"}, "run_times": {"this_property": ["Our DFT code, r²SCAN single point with Bader charges (6 atoms, 968 k-points): 15 s on 4 vCPUs (AMD EPYC)."]}}